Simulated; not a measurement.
{"property": "capture of carriers at a defect's level", "host": "monoclinic HfO₂", "formula": "HfO2", "space_group": "P2_1/c", "defect": "Ba on a site of Hf next to W on a site of Hf", "symbol": "Ba_Hf–W_Hf", "level": "(+1/0)", "method": "Every value is calculated by DFT, and not measured, in our plane-wave PAW DFT code. Each is under its method's name: the screened hybrid HSE06; DD-r²SCAN, which is r²SCAN with a share of 1/ε∞ = 0.22 of unscreened exact exchange; the middle-range hybrid HISS; or plain r²SCAN, whose gap is too narrow. The cell has 144 sites, on r²SCAN's lattice, with one mean-value k-point and smooth cutoffs centred on 510 eV (HSE06 and HISS) and 540 eV (DD-r²SCAN and r²SCAN). Each charge's start came from a search of many sites, shapes and spins in r²SCAN and HSE06, on an earlier build. HSE06 relaxed those starts. To find two states that a downhill path joins, one charge's structure is then given the other charge and relaxed. Each method relaxed both states at those spins, and followed each along the line through the minima, with closed shells kept unpolarised. Lower electronic states were searched for at both minima's structures, and not at the other points. The points take a looser SCF tolerance than the default, which moved a test's energy by under 0.2 meV. Where the carrier leaves its orbital on the defect, the difference of the two curves is extended as a straight line. Levels have Kumagai and Oba's correction (Phys. Rev. B 89, 195205), and count from that method's own band edges. The ions beyond the cell are added, as a second vibration that a point charge displaces, to the relaxation energies, Huang–Rhys factors, light, barriers and cross-sections. Cross-sections follow Alkauskas, Yan and Van de Walle (Phys. Rev. B 90, 075202), on each method's anharmonic curves. All take HSE06's electron–phonon coupling with the bands within 26 meV of the edge, uncorrected for the cell's charge, and a point charge's Sommerfeld factor at HSE06's harmonic mean mass. That analysis is by our own code. There is no spin–orbit coupling, dispersion term, vibrational entropy or narrowing of the gap by vibrations.", "lab_check": {"result": "This kind missed most of the marks that were set before it was compared with measurements. Only its levels passed. The figures are HSE06's, mostly for Si, Ge and GaN, and no gate oxide or silicon nitride was checked.", "levels": "Passed in HSE06 and DD-r²SCAN, and missed in the other two. 55 of 57 were found, and missed by 0.13 eV on average (10% of the gap), and by up to 0.67. DD-r²SCAN's missed by 0.13, HISS's by 0.18 and r²SCAN's by 0.28. Differences within a host missed by 0.14 eV, which is 90% of their mean size, though those over 0.2 eV had the right sign in 93% of pairs. The only three in oxides (Ga₂O₃ and ZnO) were all about 0.4 eV too shallow (34 to 71% of their depth). HSE06's gaps of GaN and AlN are 8% too narrow, and the other hybrids' 5 to 16% too wide. Oxides' gaps may be further off.", "relaxation_energies": "Missed. 20 were too large by 0.17 eV on average (53% of the measured mean), as an offset and not a factor, and the other hybrids' were larger still. In GaN about 0.07 eV of that comes from how the measured ones are defined. Changes within a host were good to 28%, and those over 0.1 eV had the right sign in 96% of pairs. Ten phonon energies were 37% too low, largely as they leave out the ions beyond the cell.", "light": "Missed. All 16 energies were too low, by 0.45 eV on average (17%; DD-r²SCAN's missed by 12% and HISS's by 11%) and by up to 1.3 in ZnO, though changes over 0.2 eV within a host all had the right sign. Ten widths in GaN were within 11% on average, but their order was unreliable.", "cross_sections": "Missed badly. 30 of 44 got a value. The 16 that release under three times their relaxation energy were off by a median factor of 10, and by up to 10⁵. The other 14 were off by a median factor of about 6,000, and by up to 10¹⁰ or more, nearly all too low, as were all 7 at attractive centres.", "barriers": "Missed. The cross-sections' own had a value for only 11, which missed by 0.02 eV on average, or as much as their size. Of the 16 classical barriers on the curves, 8 were under 0.1 eV, and the rest were 0.12 to 2.3 eV. So a high barrier or a small cross-section here doesn't show that the real capture is slow."}, "known_error": "A random sample, of 69 levels of 25 defects, was repeated in HSE06 in a cell about twice as large, at one k-point. In gaps over 2 eV the levels moved by 0.3% of the gap on average, the relaxation energies by 1.5% of their mean and the barriers by 5% of theirs. In narrower gaps those were 1.3%, 7% and 27%, the last mostly in a few cases. Cross-sections typically moved under twofold, but at worst by over 10⁵ (in Ge). By the later, fuller set of those repeats, about one in nine distances between the minima, and one in seven Huang–Rhys factors, moved by 10% or more. Searching 26 crossings in all coordinates changed their barriers by about 20% of their mean, and lowered 5 by over 0.1 eV. In a small cell, VASP's HSE06 repeated 172 sums of the two relaxation energies to 0.3% of their mean in the wider gaps, and to 0.5% in the narrower. In one more it ended in another electronic state, and was 55% higher. A barrier that rests on an extended curve is rough. Searching 61 defects again, with three times the random moves, found a lower state at 7 of their 183 stable charges (4%).", "definitions": "Q is the mass-weighted distance along the straight line from the higher charge's minimum (x = 0) to the lower's (x = 1). A charge's relaxation energy is its energy at the other's structure above its own minimum. Its phonon energy is from the cell's curvature along Q about that minimum, and its Huang–Rhys factor counts the phonons in its relaxation. A barrier on the curves is the least classical energy at which the two states meet, with the carrier at its band's edge. Tunnelling or a crossing off the line can make a real activation energy far lower, and a repulsive centre's field adds to it. Marcus's is (released − λ)²/4λ, for the mean relaxation energy λ, where the two are within twofold. A capture is inverted if it releases more than the final charge's relaxation energy. Light's energies are vertical ones, between the level and that band's edge. They're given where they lie in the gap and both charges keep the carrier on the defect, and don't show that it glows. A width is at half height, for a Gaussian. It takes one vibration along the line for all those in the cell, and so is narrower than they would give wherever soft and stiff ones both take part. A cross-section is for direct capture by many phonons alone, into one final structure, and is the coefficient over √(3kT/m), with the density-of-states mass. It leaves out capture through excited or hydrogen-like states, other vibrations, Auger capture and light, so a real one can be far larger. The carrier is taken to be in its band, though many oxides trap holes by themselves. A host's atom between the sites, with an empty site beside it, has sometimes just swung aside by about 1 Å, with its bonds whole. A small v is a vacancy.", "notes_with_values_in_HSE06_unless_they_name_another_method": ["In this host HSE06 traps a hole with no defect, about 0.11 eV from its band's edge. So a defect binds one only by as much as its level is deeper than that.", "Some of these results are doubtful; see the notes after them."], "band_gap_eV": {"HSE06": 5.72, "DD-r²SCAN": 6.58, "HISS": 6.58, "r²SCAN": 4.59}, "level_above_valence_band_eV": {"HSE06": 1.25, "DD-r²SCAN": 1.72, "HISS": 1.71, "r²SCAN": 0.59}, "distance_between_the_minima_u½Å": {"HSE06": 4.89, "DD-r²SCAN": 5.06, "HISS": 4.97, "r²SCAN": 4.8}, "longest_move_of_an_atom_Å": {"HSE06": 0.29, "DD-r²SCAN": 0.31, "HISS": 0.31, "r²SCAN": 0.28}, "part_of_each_relaxation_energy_from_ions_beyond_the_cell_eV": 0.28, "states": [{"charge": 1, "net_spin_μB": 1, "structure_in_HSE06": "One Ba lies 0.37 Å from a 7-fold site of Hf, with 8 O at 2.39 to 3.28 Å. One W lies on a 7-fold site of Hf, with 7 O at 1.79 to 2.24 Å. Those two atoms are 3.99 Å apart. Of the host's other atoms, these have drawn together: O–Hf from 3.57 to 2.88 Å.", "relaxation_is_a_rough_one_from_an_extended_curve_in": "r²SCAN", "relaxation_energy_eV": {"HSE06": 1.22, "DD-r²SCAN": 1.33, "HISS": 1.41, "r²SCAN": 0.94}, "phonon_energy_meV": {"HSE06": 20, "DD-r²SCAN": 20, "HISS": 21, "r²SCAN": 18}, "Huang_Rhys_factor": {"HSE06": 50.0, "DD-r²SCAN": 55.0, "HISS": 56.0, "r²SCAN": 40.0}}, {"charge": 0, "net_spin_μB": 0, "structure_in_HSE06": "One Ba lies on a 7-fold site of Hf, with 7 O at 2.33 to 2.57 Å. One W lies on a 7-fold site of Hf, with 7 O at 1.78 to 2.20 Å. Those two atoms are 4.04 Å apart.", "relaxation_energy_eV": {"HSE06": 1.64, "DD-r²SCAN": 1.71, "HISS": 1.79, "r²SCAN": 1.45}, "phonon_energy_meV": {"HSE06": 22, "DD-r²SCAN": 22, "HISS": 23, "r²SCAN": 22}, "Huang_Rhys_factor": {"HSE06": 65.0, "DD-r²SCAN": 68.0, "HISS": 70.0, "r²SCAN": 58.0}}], "electron_capture": {"reaction": "Ba_Hf–W_Hf(+1) + e⁻ → Ba_Hf–W_Hf(0)", "centre": "attractive", "energy_released_eV": {"HSE06": 4.47, "DD-r²SCAN": 4.86, "HISS": 4.87, "r²SCAN": 4.0}, "barrier_rests_on_an_extended_curve_in": "HSE06, DD-r²SCAN, HISS and r²SCAN", "Marcus's_barrier_eV": {"HSE06": 1.61, "DD-r²SCAN": 1.83, "HISS": 1.66, "r²SCAN": 1.64}, "emitted_light_eV": {"HSE06": 2.83, "DD-r²SCAN": 3.15, "HISS": 3.07, "r²SCAN": 2.54}, "its_width_at_0_K_eV": {"HSE06": 0.55, "DD-r²SCAN": 0.55, "HISS": 0.58, "r²SCAN": 0.52}, "absorbed_light_that_frees_the_carrier_eV": {"HSE06": 5.7, "DD-r²SCAN": 6.19, "HISS": 6.28}, "doubts_on_the_cross_section": "An attractive centre often captures much faster through its hydrogen-like states.", "direct_multiphonon_cross_section_at_300_K_cm²": {"HSE06": "under 1e-24", "DD-r²SCAN": "under 1e-24", "HISS": "under 1e-24", "r²SCAN": "under 1e-24"}, "in_HSE06": {"coupling_eV_per_u½Å": 0.013, "coupling_taken_at": "Ba_Hf–W_Hf(0)", "Sommerfeld_factor_at_300_K": 10.0}}, "hole_capture": {"reaction": "Ba_Hf–W_Hf(0) + h⁺ → Ba_Hf–W_Hf(+1)", "centre": "neutral", "energy_released_eV": {"HSE06": 1.25, "DD-r²SCAN": 1.72, "HISS": 1.71, "r²SCAN": 0.59}, "barrier_rests_on_an_extended_curve_in": "DD-r²SCAN, HISS and r²SCAN", "barrier_on_the_curves_eV": {"HSE06": 0.0, "DD-r²SCAN": 0.05, "HISS": 0.02, "r²SCAN": 0.05}, "Marcus's_barrier_eV": {"HSE06": 0.01, "DD-r²SCAN": 0.01, "HISS": 0.0, "r²SCAN": 0.08}, "emitted_light_eV": {"DD-r²SCAN": 0.39, "HISS": 0.3}, "absorbed_light_that_frees_the_carrier_eV": {"HSE06": 2.89, "DD-r²SCAN": 3.43, "HISS": 3.5, "r²SCAN": 2.04}, "doubts_on_the_cross_section": "The coupling along the line is very weak, as it is where symmetry forbids it, so other vibrations, or a band just past the edge, may carry the capture.", "direct_multiphonon_cross_section_at_300_K_cm²": {"HSE06": 7.9e-16, "DD-r²SCAN": 2.4e-16, "HISS": 3.9e-16, "r²SCAN": 1.6e-16}, "its_range_among_the_hybrids_in_decades": 0.5, "in_HSE06": {"coupling_eV_per_u½Å": 0.0028, "coupling_taken_at": "Ba_Hf–W_Hf(+1)", "Sommerfeld_factor_at_300_K": 1.0, "coefficient_at_300_K_cm³_per_s": 5.2e-09, "cross_section_cm²": {"150 K": 1.3e-15, "450 K": 5.7e-16}, "its_activation_energy_near_300_K_eV": -0.02}}, "agreement_between_methods": {"the_level_lies": {"in the gap's lower half": "HSE06, DD-r²SCAN, HISS and r²SCAN"}, "the_lower_barrier_on_the_curves_is": {"the hole's": "HSE06, DD-r²SCAN, HISS and r²SCAN"}, "the_electron's_capture_is": {"inverted": "HSE06, DD-r²SCAN, HISS and r²SCAN"}, "the_hole's_capture_is": {"inverted": "HSE06, DD-r²SCAN and HISS", "not inverted": "r²SCAN"}, "range_of_λ_among_the_hybrids_as_percent_of_its_mean": 11}, "atoms_in_HSE06": {"orbital_that_takes_the_carrier": "By Löwdin's projections at x = 0.5 and one k-point, which can make like atoms differ, it has 40% on O15 (mostly p) and 39% on O9 (mostly p), and 8% on the half of the atoms that is furthest from the defect.", "bonds_and_near_distances_that_change_most_Å_from_+1_to_0": ["Hf2–O15 2.762 → 2.434", "O9–O15 2.04 → 2.34", "O13–Ba1 3.277 → 3.506", "O9–Hf1 2.883 → 3.038", "O14–Ba1 3.501 → 3.629", "Hf2–O16 2.076 → 2.204", "Hf3–O15 2.152 → 2.038"], "columns": "atom | place at x = 0, in Å from the defect's middle | move to x = 1, in Å | moments at x = 0 and 1, in μB | Bader charges likewise", "nearest_atoms": ["Ba1 | 1.33 -1.47 -0.17 | 0.17 0.08 -0.02 | 0.04 0.00 | 1.58 1.55", "W1 | -1.33 1.47 0.17 | 0.00 -0.03 0.00 | 0.00 0.00 | 3.20 3.19", "O1 | 0.19 0.58 0.42 | 0.00 -0.01 0.00 | 0.00 0.00 | -1.14 -1.12", "O3 | -1.96 0.13 -1.11 | -0.01 -0.03 -0.01 | 0.00 0.00 | -1.29 -1.31", "O4 | -2.81 2.44 1.06 | 0.00 -0.01 0.00 | 0.00 0.00 | -1.32 -1.32", "O5 | -0.68 2.00 2.04 | 0.00 -0.01 0.00 | 0.00 0.00 | -1.29 -1.29", "O6 | -2.41 2.45 -1.45 | 0.00 -0.03 0.01 | 0.00 0.00 | -1.35 -1.35", "O7 | -2.34 -0.13 1.36 | 0.01 0.00 -0.01 | 0.00 0.00 | -1.38 -1.37", "O8 | 2.46 -2.92 1.37 | 0.00 -0.01 0.02 | 0.00 0.00 | -1.38 -1.38", "O9 | -0.88 -2.33 -0.71 | 0.24 0.10 0.12 | 0.40 0.00 | -1.11 -1.34", "O10 | 0.75 -0.57 -2.43 | 0.01 0.00 -0.01 | 0.00 0.00 | -1.34 -1.34", "O11 | 2.85 -2.96 -1.53 | 0.04 -0.02 -0.03 | 0.00 0.00 | -1.39 -1.38", "O12 | 2.73 -0.09 1.50 | 0.05 0.04 0.04 | 0.00 0.00 | -1.39 -1.39", "O13 | -0.47 -3.11 2.02 | -0.06 -0.05 0.03 | 0.00 0.00 | -1.37 -1.37", "Hf1 | -3.49 -1.21 -0.23 | -0.01 -0.05 -0.04 | 0.00 0.00 | 2.79 2.78", "O14 | 0.49 -4.82 0.42 | -0.03 0.00 -0.02 | 0.00 0.00 | -1.37 -1.38", "Hf2 | -1.33 -4.00 0.33 | -0.03 0.14 -0.14 | 0.00 0.00 | 2.76 2.75", "O15 | -2.66 -2.61 -1.66 | -0.04 -0.18 0.11 | 0.50 0.00 | -1.06 -1.39", "Hf3 | -3.12 -4.30 -2.92 | -0.01 0.03 0.03 | 0.01 0.00 | 2.77 2.76", "O16 | -2.42 -5.41 1.40 | 0.00 0.02 -0.03 | 0.00 0.00 | -1.41 -1.41"]}, "curves_in_HSE06": {"columns": "x | Q in u½Å | the cell's energy in eV above its own minimum, of Ba_Hf–W_Hf(+1) | of Ba_Hf–W_Hf(0). Brackets mark a point that the curve leaves out, as one charge's electrons are changing their state there or before it, and a dash one that wasn't obtained.", "points": ["-1.41 | -6.88 | 2.604 | (6.828)", "-1.05 | -5.13 | 1.410 | (5.339)", "-0.70 | -3.43 | 0.613 | 3.860", "-0.36 | -1.75 | 0.153 | 2.483", "0.00 | 0.00 | 0.000 | 1.356", "0.25 | 1.22 | 0.069 | 0.767", "0.50 | 2.45 | 0.267 | 0.344", "0.75 | 3.67 | 0.571 | 0.087", "1.00 | 4.89 | 0.941 | 0.000", "1.32 | 6.45 | (1.293) | 0.146", "1.64 | 8.04 | – | 0.610", "1.97 | 9.61 | – | 1.413", "2.29 | 11.21 | – | 2.617"]}, "host_crystal": {"primitive_cell_Å": ["5.1136 0.0000 -0.0068", "0.0000 5.1816 0.0000", "-0.8647 0.0000 5.2237"], "supercell_matrix": [[-1, 2, -1], [1, 2, 1], [2, -1, -1]], "nearest_image_Å": 12.4, "means_over_directions_in_r²SCAN": {"optical_permittivity": 4.55, "static_permittivity": 17.6, "mean_longitudinal_optical_phonon_meV": 83}, "masses_of_one_band_and_valley_in_HSE06": {"electron": {"density_of_states": 1.6, "harmonic_mean": 1.3}, "hole": {"density_of_states": 3.1, "harmonic_mean": 2.7}}}, "notes_on_the_results": {"notes_with_values_in_HSE06_unless_they_name_another_method": ["The search for starts, in HSE06 or r²SCAN, met a state a little under its own lowest Ba_Hf–W_Hf(+1), at this charge or another, in which the host had rearranged further or another defect had formed. That state wasn't taken as a start.", "This Ba_Hf–W_Hf(0) lies 0.20 eV above the lowest that was found at that charge, and so is metastable. The level between the two charges' lowest states is at 1.05 eV from the valence band's edge."]}, "run_times": ["HSE06 relaxation and search for lower electronic states in our DFT code, 4 runs (144 atoms): 31 to 51 s each on one H100.", "HSE06 in our DFT code: both charges' relaxations, the points of both curves, and the searches for lower electronic states (144 atoms): 217 s on one H100.", "HSE06 relaxation of the perfect supercell, and band edges in the primitive cell, in our DFT code (144 atoms): 19 s on one H200.", "HSE06 electron–phonon couplings with the band edges in our DFT code (144 atoms): 153 s on one H100.", "DD-r²SCAN in our DFT code: both charges' relaxations, the points of both curves, and the searches for lower electronic states (144 atoms): 307 s on one H100.", "DD-r²SCAN relaxation of the perfect supercell, and band edges in the primitive cell, in our DFT code (144 atoms): 17 s on one H200.", "HISS in our DFT code: both charges' relaxations, the points of both curves, and the searches for lower electronic states (144 atoms): 289 s on one H100.", "HISS relaxation of the perfect supercell, and band edges in the primitive cell, in our DFT code (144 atoms): 49 s on one H200.", "r²SCAN in our DFT code: both charges' relaxations, the points of both curves, and the searches for lower electronic states (144 atoms): 1,041 s on 32 vCPUs (Intel Xeon 6975P-C).", "r²SCAN relaxation of the perfect supercell, and band edges in the primitive cell, in our DFT code (144 atoms): 20 s on 32 vCPUs (AMD EPYC)."]}